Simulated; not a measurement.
{"formula": "ThPoO", "space_group": "P4/nmm", "property": "relaxed structure and formation energy", "method": {"name": "r²SCAN+rVV10", "program": "our DFT code", "known_error": "On layered crystals in our tests, it missed measured formation enthalpies by 0.08 eV per atom and volumes by 1.9% on average."}, "notes": ["A learned potential took the relaxation's first steps, and DFT finished it. No distortion of lower symmetry was looked for, except any that an order of spins or orbitals brings, so the crystal may be unstable against one.", "The values with spin–orbit coupling rest on a further run, with no atom moved. All the others leave it out. In our tests on ThN and ThTe, the coupling raised the formation energy by 0.01 eV per atom in our DFT code, but by 0.06 and 0.03 in VASP.", "The hull is built from a list of measured and predicted phases of these elements, in the same method. Most of those were relaxed by a learned potential and then loosely by DFT, which in a few left the potential's cell as it was.", "In our tests the cohesive energies of Th to Cm missed by up to 1 eV per atom.", "Without spin–orbit coupling, which lowers free atoms of Tl, Pb, Bi and Po, the cohesive energy is too high.", "The density takes Po's mass number as 209.", "Our list of phases has no other structure of this formula, so none was compared.", "Nearly all the compounds of Po from which the hull is built are copies of like elements' compounds, so a missing competing phase is likelier than usual.", "Its two gaps alone don't show whether spin–orbit coupling has inverted the bands.", "Without spin–orbit coupling, the gap in r²SCAN+rVV10 of a compound of Pb, Bi or Po can be far wider than the real one, as it is in PbTe and Bi₂Te₃.", "With spin–orbit coupling a gap in r²SCAN+rVV10 is usually too narrow, unless the bands are inverted, so it needn't be nearer the real one than the gap without."], "values": {"formation_energy_eV_per_atom": -2.752, "energy_above_hull_meV_per_atom": 0, "cohesive_energy_eV_per_atom": 6.63, "band_gap_eV": 0.83, "gap_is_direct": true, "least_direct_gap_eV": 0.83, "density_g_per_cm3": 10.16, "volume_Å3_per_atom": 24.9, "magnetic_order": "none", "formation_energy_with_spin_orbit_eV_per_atom": -2.697, "band_gap_with_spin_orbit_eV": 0.18, "least_direct_gap_with_spin_orbit_eV": 0.18, "dimensions_of_bonding": 2, "is_polar": false, "nearest_neighbours_Å": {"Th–O": 2.41, "Th–Po": 3.36}, "neighbours": {"Th": "4 O at 2.41 Å, 4 Po at 3.36 Å and 4 Th at 3.87 Å", "Po": "4 Th at 3.36 Å", "O": "4 Th at 2.41 Å [OTh₄ tetrahedron, angles 107 to 115°]"}, "lowest_mixture_of_other_formulas": [{"formula": "ThO2", "space_group": "Fm-3m", "share_of_atoms": 0.5, "formation_energy_eV_per_atom": -4.249, "structure_is_from": "the Materials Project"}, {"formula": "ThPo2", "space_group": "Immm", "share_of_atoms": 0.5, "formation_energy_eV_per_atom": -1.073, "structure_is_by_analogy": true}], "energy_above_that_mixture_meV_per_atom": -92}, "structure": {"origin_choice": 2, "cell": {"a": 4.067, "c": 9.033}, "sites": [["Th", "2c", 0.25, 0.25, 0.143], ["Po", "2c", 0.25, 0.25, 0.6647], ["O", "2a", 0.75, 0.25, 0]], "relaxed_in": "r²SCAN+rVV10", "before_relaxation": {"source": "a guess, made by putting other elements into another crystal's structure, with its cell estimated from like compounds, by learned potentials and a fit to DFT's volumes", "left_out_as_compressed": true, "compared_with": "the relaxed cell, which is over 3% larger"}}, "notes_on_the_results": {"notes": ["Through its 4 O, Th shares edges with 4 Th, and corners with 4 Th (Th–O–Th 115°). That count leaves out Po.", "The strongest bonds, judged by their lengths, form layers, and the shortest contact between those is Po–Po at 4.14 Å.", "The formation energy is relative to fcc Th, simple cubic Po and O₂ molecules.", "The relaxed crystal is itself among the listed phases, one built by analogy with a form of ThOTe.", "Polonium and thorium have no stable isotopes, so this crystal is radioactive.", "No moments survive from a start with parallel spins.", "The band gap is direct, at Γ."]}, "run_times": {"relaxation_and_ground_state": ["The learned potential PET-MAD, first guess at the structure, which DFT may not use (6 atoms): 9 s on 4 vCPUs (AMD EPYC).", "Our DFT code, r²SCAN+rVV10 single point, 3 runs (6 atoms): from 10 s (72 k-points) to 26 s (64 k-points, spin-polarised) on 4 vCPUs (Intel Xeon), summing to 52 s.", "Our DFT code, r²SCAN+rVV10 relaxation, 3 runs (6 atoms): from 29 s (128 k-points, 2 steps) to 4.2 min (128 k-points, 27 steps) on 4 vCPUs (Intel Xeon), summing to 6.6 min.", "Our DFT code, r²SCAN+rVV10 single point with band energies, 2 runs (6 atoms, 144 k-points): 20 s (bands at 12 k-points) and 31 s (bands at 102 k-points) on 4 vCPUs (Intel Xeon).", "Our DFT code, r²SCAN+rVV10+SOC single point with band energies (6 atoms, 72 k-points, bands at 11 k-points): 67 s on 4 vCPUs (Intel Xeon).", "Our DFT code, r²SCAN+rVV10+SOC single point with band energies (6 atoms, 72 k-points, with a search for the band edges over many further k-points): 62 s on 16 vCPUs (Intel Xeon).", "Together these used 55 vCPU-minutes."]}}